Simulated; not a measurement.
{"material": "amorphous SiO₂/largely crystalline HfO₂ with an oxide layer of 50% Ag and 50% Tl", "family": "dipole layers between amorphous silica and largely crystalline hafnia", "design": {"dopant": "Ag", "codopant": "Tl", "share": 50}, "added_cations_1e14_per_cm2": {"Ag": 3.63, "Tl": 3.63}, "method": "Learned potentials made this structure. NEP89 quenched the two films, and PET-MAD relaxed them, and then, with every mass set to 25 u, melted the middle of the stack at 5000 K, held it at 3200 K for 4.5 ps, cooled it to 1400 K in 9 ps and then to 100 K, and relaxed it. r²SCAN at 500 eV (PAW, Γ point, dipole correction) then relaxed it for up to 12 steps, towards 0.12 eV/Å. Atoms tagged 0 stayed where the potentials put them, and those tagged 2 moved as one body. The undoped stacks' and crystalline oxides' values were calculated beforehand in the DFT code, with the same PAW files. A threshold shift is the vacuum step of a blank, which is the same stack with a layer of HfO₂, less this stack's.", "check_against_measurements": "This method missed its check: for six elements, differences between mean shifts were 0.32 V off, where 0.25 was allowed and predicting no change gives 0.44. That supports a large change's direction, and not its size. The other quantities are unchecked. No measured shift was compared for Ag. No measured shift was compared for Tl.", "limits": "There is no silicon channel, gate metal or fixed charge, and the layer was put at the interface by hand. The potentials have no explicit long-range electrostatics. PET-MAD's energies favour large dipoles more than r²SCAN's do, so it probably exaggerates differences between layers. The slab's free faces can set its gap. The melt's height is fixed by an assumed volume for each oxide, which the added thickness mostly repeats.", "note": "This is one small glass. Its step scatters from glass to glass by 0.6 to 1.2 V, depending on the layer, so only the mean of many is a prediction. A state's shares are as the DFT code divides it among the atoms, and another division would give other shares.", "zero_of_the_shifts": "The blank only adds HfO₂ to HfO₂, which should shift nothing, yet its vacuum step lies 0.26 ± 0.05 V from that of the stack with no layer, for an unknown cause. So the zero of these shifts is unsure by about that much, and those from the blank were mostly more negative than the measured ones.", "threshold_shift_of_all_cells_V": {"mean": -0.949, "standard_error": 0.081, "cells": 123, "mean_from_the_stack_with_no_layer": -0.672}, "r2SCAN": {"vacuum_step_hafnia_less_silica_eV": -1.017, "slab_gap_eV": 3.0, "highest_filled_state_shares": {"O": 0.37, "Si": 0.01, "Hf": 0.03, "Tl": 0.01, "Ag": 0.58}, "lowest_empty_state_shares": {"O": 0.32, "Si": 0.01, "Hf": 0.04, "Tl": 0.36, "Ag": 0.26}, "threshold_shift_V": -0.553, "largest_force_left_eV_per_angstrom": 0.426, "dopants": {"Ag": {"effective_coordination_number": 2.44, "oxygen_bond_angstrom": 2.239, "share_of_its_oxygens_on_Si": 0.56, "share_of_its_oxygens_on_Hf": 0.56}, "Tl": {"effective_coordination_number": 3.44, "oxygen_bond_angstrom": 2.623, "share_of_its_oxygens_on_Si": 0.47, "share_of_its_oxygens_on_Hf": 0.53}}, "Si_O_Si_bridges": 44, "oxygens_on_one_Si": 8, "O_O_bonds": 0}, "structure_from_the_learned_potentials": {"cell_angstrom": [10.5, 10.5, 29.0], "elements": "O Si Si O O Si Si O O Si O O O O O O Si Si O O O O O Si O O O O O Si O O Si Si Si O O O O O Si O Si O O Si O Si O O O O O O Si Si Si O Si O Si O O O O O Si Si Si O O O O O O O Hf O O Hf Hf O Hf O Hf O O Hf O O O Hf O O Hf O Hf O O Hf O O O O Hf O O O Hf Hf O O O Hf O Hf O Hf O O O Hf O Hf O Hf O O O Hf O O Hf O O Hf O Hf O O O Hf O O Tl Tl O O Tl Ag Ag Ag Ag Tl O O", "tags": "011101101001001000001100111100000101100011010011010001100011010011011000122121121211212112122221111211222212211222212111211221121211122122112122111111111111", "positions_angstrom": [[3.617, 1.126, 7.463], [1.332, 1.13, 10.731], [7.279, 0.705, 11.68], [7.971, 0.808, 10.24], [2.63, 7.328, 5.636], [7.001, 6.346, 11.819], [4.406, 3.895, 14.228], [6.095, 4.151, 5.873], [7.635, 9.046, 15.061], [1.507, 3.139, 6.259], [9.418, 0.23, 6.09], [2.007, 8.052, 10.128], [2.141, 4.634, 6.02], [0.182, 6.115, 6.082], [6.051, 3.13, 10.326], [10.441, 2.784, 5.926], [6.279, 2.517, 6.063], [1.749, 6.162, 6.412], [7.219, 9.412, 6.942], [8.988, 1.961, 8.013], [2.672, 1.492, 9.866], [7.466, 2.228, 12.325], [2.459, 2.173, 5.362], [8.832, 9.543, 7.042], [7.038, 4.786, 12.301], [1.52, 7.906, 12.757], [10.436, 5.312, 10.905], [7.346, 7.347, 13.04], [9.32, 8.074, 6.646], [2.61, 7.685, 8.732], [4.846, 8.746, 6.403], [6.202, 2.205, 7.662], [6.778, 5.261, 6.864], [7.104, 8.901, 13.595], [9.443, 6.507, 7.018], [10.485, 1.476, 9.939], [4.359, 8.884, 10.962], [1.699, 2.822, 7.854], [9.465, 6.393, 8.649], [7.808, 2.2, 5.612], [1.063, 8.503, 11.368], [5.56, 6.627, 11.125], [3.26, 8.761, 6.179], [8.04, 6.496, 10.645], [5.09, 1.649, 5.347], [9.194, 1.832, 6.388], [4.601, 5.489, 14.344], [4.68, 9.923, 12.193], [9.324, 9.931, 8.541], [10.11, 7.976, 10.843], [3.969, 6.852, 9.045], [2.619, 8.9, 7.657], [6.53, 4.688, 8.363], [3.456, 0.195, 12.888], [6.338, 3.369, 11.908], [3.077, 2.262, 8.49], [6.088, 8.315, 7.309], [6.265, 6.781, 6.819], [9.607, 6.526, 10.262], [1.353, 2.177, 11.971], [3.602, 1.123, 5.832], [4.999, 3.278, 12.792], [8.343, 5.433, 6.519], [1.749, 6.509, 8.02], [7.848, 9.991, 12.572], [1.157, 10.142, 11.309], [5.746, 3.326, 8.74], [9.185, 0.896, 9.2], [4.998, 7.69, 10.047], [5.972, 8.356, 8.942], [3.092, 10.142, 5.329], [4.138, 3.494, 8.59], [3.928, 8.826, 18.661], [0.288, 7.881, 21.647], [0.337, 9.632, 23.602], [8.327, 0.835, 18.956], [1.703, 9.631, 22.127], [5.682, 0.525, 11.524], [8.52, 6.272, 16.194], [6.952, 2.624, 22.146], [8.095, 6.505, 18.117], [5.54, 0.879, 21.657], [7.997, 2.685, 17.993], [5.002, 3.039, 15.453], [9.543, 4.375, 23.238], [2.832, 3.444, 14.131], [8.396, 9.628, 23.667], [0.692, 4.351, 19.371], [9.882, 5.825, 18.873], [8.063, 4.374, 21.859], [6.276, 1.539, 17.542], [6.952, 6.125, 22.145], [3.138, 9.629, 23.662], [8.397, 6.128, 23.667], [1.702, 2.63, 22.125], [6.559, 9.512, 20.05], [5.399, 7.804, 19.476], [1.277, 3.822, 17.496], [6.916, 6.203, 20.016], [6.955, 9.626, 22.141], [1.271, 9.742, 19.982], [2.722, 1.115, 16.663], [5.582, 2.624, 23.618], [5.536, 4.374, 21.659], [1.702, 6.131, 22.127], [2.818, 7.881, 21.843], [9.528, 3.047, 19.296], [8.066, 7.876, 21.854], [9.542, 7.877, 23.237], [4.382, 2.186, 17.175], [7.121, 4.513, 18.049], [5.537, 7.87, 21.659], [8.396, 2.624, 23.671], [9.544, 0.878, 23.236], [5.582, 6.123, 23.618], [2.277, 1.638, 13.613], [0.286, 4.38, 21.646], [2.459, 10.067, 18.318], [9.262, 2.639, 16.488], [6.407, 7.603, 17.787], [0.339, 2.63, 23.603], [0.734, 2.129, 16.603], [4.113, 0.906, 18.892], [4.285, 4.378, 23.24], [5.581, 9.627, 23.608], [0.382, 7.735, 19.362], [1.584, 6.112, 19.995], [2.82, 0.878, 21.841], [6.632, 2.687, 20.007], [4.285, 7.877, 23.24], [4.292, 3.718, 18.312], [1.433, 8.363, 17.787], [10.227, 1.158, 19.691], [2.816, 4.383, 21.843], [0.338, 6.128, 23.604], [6.005, 0.812, 19.513], [0.291, 0.884, 21.645], [4.286, 0.877, 23.238], [9.118, 8.228, 18.632], [1.367, 2.501, 20.045], [8.069, 0.877, 21.851], [5.632, 4.579, 19.521], [3.139, 2.63, 23.654], [3.139, 6.131, 23.659], [3.136, 6.267, 17.249], [2.286, 5.007, 11.161], [0.523, 0.681, 17.94], [5.493, 9.129, 13.357], [9.33, 4.646, 14.755], [6.41, 6.212, 15.434], [9.574, 3.491, 11.791], [3.116, 6.791, 13.509], [7.598, 9.67, 17.239], [10.047, 8.362, 15.443], [4.364, 6.102, 19.457], [0.756, 1.434, 14.74]]}, "structure_after_r2SCAN": {"cell_angstrom": [10.5, 10.5, 29.0], "elements": "O Si Si O O Si Si O O Si O O O O O O Si Si O O O O O Si O O O O O Si O O Si Si Si O O O O O Si O Si O O Si O Si O O O O O O Si Si Si O Si O Si O O O O O Si Si Si O O O O O O O Hf O O Hf Hf O Hf O Hf O O Hf O O O Hf O O Hf O Hf O O Hf O O O O Hf O O O Hf Hf O O O Hf O Hf O Hf O O O Hf O Hf O Hf O O O Hf O O Hf O O Hf O Hf O O O Hf O O Tl Tl O O Tl Ag Ag Ag Ag Tl O O", "tags": "011101101001001000001100111100000101100011010011010001100011010011011000122121121211212112122221111211222212211222212111211221121211122122112122111111111111", "positions_angstrom": [[3.617, 1.126, 7.463], [1.37, 1.115, 10.769], [7.253, 0.581, 11.662], [8.028, 0.834, 10.283], [2.63, 7.328, 5.636], [7.141, 6.054, 11.766], [4.262, 3.727, 14.111], [6.095, 4.151, 5.873], [7.804, 8.718, 14.949], [1.507, 3.139, 6.259], [9.418, 0.23, 6.09], [2.009, 8.085, 10.119], [2.141, 4.634, 6.02], [0.182, 6.115, 6.082], [6.051, 3.073, 10.313], [10.441, 2.784, 5.926], [6.279, 2.517, 6.063], [1.749, 6.162, 6.412], [7.219, 9.412, 6.942], [8.988, 1.961, 8.013], [2.69, 1.467, 9.85], [7.195, 2.022, 12.44], [2.459, 2.173, 5.362], [8.832, 9.543, 7.042], [6.835, 4.603, 12.454], [1.438, 7.915, 12.767], [10.96, 5.287, 10.597], [7.376, 7.212, 12.863], [9.32, 8.074, 6.646], [2.61, 7.685, 8.732], [4.846, 8.746, 6.403], [6.202, 2.205, 7.662], [6.778, 5.261, 6.864], [7.199, 8.728, 13.499], [9.443, 6.507, 7.018], [10.544, 1.474, 9.941], [4.41, 8.523, 11.123], [1.699, 2.822, 7.854], [9.465, 6.393, 8.649], [7.808, 2.2, 5.612], [1.019, 8.48, 11.343], [5.864, 6.393, 10.818], [3.26, 8.761, 6.179], [8.441, 5.827, 10.889], [5.09, 1.649, 5.347], [9.194, 1.832, 6.388], [4.382, 5.333, 14.158], [4.738, 9.701, 12.214], [9.324, 9.931, 8.541], [10.092, 7.86, 10.832], [3.969, 6.852, 9.045], [2.619, 8.9, 7.657], [6.53, 4.688, 8.363], [3.494, -0.049, 12.869], [6.195, 3.197, 11.935], [3.077, 2.262, 8.49], [6.088, 8.315, 7.309], [6.265, 6.781, 6.819], [9.828, 6.351, 10.228], [1.571, 2.072, 12.056], [3.602, 1.123, 5.832], [4.722, 3.125, 12.624], [8.343, 5.433, 6.519], [1.749, 6.509, 8.02], [7.893, 9.866, 12.52], [1.112, 10.112, 11.308], [5.746, 3.326, 8.74], [9.225, 0.91, 9.22], [5.092, 7.554, 10.023], [5.972, 8.356, 8.942], [3.092, 10.142, 5.329], [4.138, 3.494, 8.59], [3.859, 8.479, 18.428], [0.205, 7.509, 21.351], [0.254, 9.26, 23.306], [8.338, 0.452, 18.641], [1.62, 9.259, 21.831], [5.7, 0.208, 11.365], [8.429, 5.825, 15.94], [6.868, 2.252, 21.85], [8.022, 6.107, 17.842], [5.457, 0.507, 21.361], [7.898, 2.308, 17.757], [5.132, 2.96, 15.242], [9.46, 4.003, 22.942], [2.726, 3.188, 14.299], [8.312, 9.256, 23.372], [0.609, 3.987, 19.099], [9.808, 5.452, 18.594], [7.98, 4.002, 21.563], [6.172, 1.181, 17.266], [6.868, 5.753, 21.849], [3.055, 9.257, 23.366], [8.314, 5.756, 23.371], [1.619, 2.258, 21.829], [6.45, 9.186, 19.731], [5.346, 7.438, 19.174], [1.202, 3.508, 17.225], [6.844, 5.835, 19.728], [6.872, 9.254, 21.845], [1.215, 9.378, 19.659], [2.7, 0.955, 15.963], [5.498, 2.252, 23.322], [5.453, 4.002, 21.363], [1.618, 5.759, 21.831], [2.734, 7.509, 21.547], [9.46, 2.671, 19.027], [7.983, 7.504, 21.558], [9.458, 7.505, 22.941], [4.337, 1.912, 16.783], [7.036, 4.134, 17.806], [5.454, 7.498, 21.363], [8.313, 2.252, 23.375], [9.46, 0.505, 22.94], [5.499, 5.75, 23.322], [2.319, 1.304, 13.78], [0.203, 4.007, 21.35], [2.356, 9.651, 17.993], [9.138, 2.414, 16.229], [6.343, 7.228, 17.47], [0.256, 2.258, 23.307], [0.584, 1.867, 16.282], [3.918, 0.573, 18.445], [4.201, 4.006, 22.944], [5.498, 9.254, 23.312], [0.299, 7.342, 19.081], [1.517, 5.738, 19.706], [2.737, 0.506, 21.545], [6.528, 2.272, 19.702], [4.202, 7.505, 22.944], [4.188, 3.334, 18.053], [1.342, 7.976, 17.48], [10.22, 0.795, 19.384], [2.733, 4.011, 21.548], [0.254, 5.756, 23.308], [5.772, 0.44, 19.196], [0.208, 0.512, 21.35], [4.203, 0.505, 22.942], [9.032, 7.833, 18.409], [1.311, 2.141, 19.758], [7.985, 0.504, 21.555], [5.541, 4.203, 19.243], [3.056, 2.257, 23.358], [3.056, 5.759, 23.363], [3.023, 5.763, 16.979], [2.804, 4.939, 10.863], [0.588, 0.404, 17.612], [5.589, 9.032, 13.434], [9.208, 4.355, 14.555], [5.954, 6.333, 15.423], [10.698, 3.974, 12.378], [2.901, 6.613, 13.394], [7.964, 9.472, 16.967], [10.172, 7.886, 15.083], [4.309, 5.741, 19.157], [0.521, 1.121, 14.457]]}, "run_times": ["melt and quench of 2 cells with the learned potential PET-MAD, 64 runs (156 atoms): 1,989 to 6,281 s each on 4 vCPUs (AMD EPYC, Intel Xeon).", "r²SCAN relaxation, 124 runs (156 atoms): 122 to 889 s each on 16 vCPUs (AMD EPYC, Intel Xeon).", "HSE06 single point, 4 runs (156 atoms): 450 to 810 s each on 16 vCPUs (AMD EPYC, Intel Xeon)."]}